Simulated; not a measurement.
{"formula": "ScRu2Al", "space_group": "P4/mmm", "property": "optical response and colour of a metal", "method": {"name": "r²SCAN", "program": "dft", "known_error": "In our tests on 21 metals, its reflectance near 633 nm missed the measured one by 4 percentage points in the median, but by 19 to 28 in copper, TiN and AuAl₂, and in an earlier test by 38 in VN."}, "notes": ["The spectrum is that of independent particles, without local fields or spin–orbit coupling. The free electrons' damping isn't calculated, but taken as 0.1 eV. The transitions between bands are smeared by 0.1 eV, and their lifetimes, which would smooth peaks and dips, are left out.", "A reflectance is a flat surface's at normal incidence, and the colour is that of its mirror reflection in daylight. They and ε are means over polarisations. The film is free-standing and has that mean ε, and the sunlight is AM1.5G. The sphere is far smaller than the wavelength, and a value for a range is a mean over photon energy. The dip is the lowest clear local minimum from 390 to 750 nm, and its place is only rough.", "The lowest plasmon is taken as the first energy at which ε₁ rises through zero with an ε₂ under 2, or under 5 if that zero is sharp. The strongest peak of energy loss can lie far higher. Over 8 eV ε₁ often grazes zero, so the plasmon can be many eV wide, and another zero could have counted. Its energy hasn't been tested against measurement."], "caution": "The crystal's structure or ground state is in some doubt; see the notes after the results.", "values": {"unscreened_plasma_energy_of_free_electrons_eV": 6.16, "least_unscreened_plasma_energy_over_polarisations_eV": 6.0, "polarisation_of_plasmon_and_onset": "none, as they are those of the mean ε", "lowest_plasmon_eV": 16.67, "interband_onset_eV": null, "reflectance_percent": {"450 nm": 39, "550 nm": 28, "633 nm": 45, "650 nm": 49}, "permittivity_at_633_nm": {"ε1": -2.3, "ε2": 7.5}, "dip_in_reflectance": {"wavelength_nm": 530, "reflectance_percent": 27}, "interband_ε2": {"0.5 eV": 54, "0.75 eV": 23, "1 eV": 20, "1.25 eV": 17, "1.5 eV": 12, "2 eV": 7.0, "3 eV": 12, "5 eV": 12}, "plasmonic_quality_−ε1/ε2_at_633_nm": 0.31, "colour_CIELAB": {"L*": 64, "a*": 17, "b*": -6, "C*": 18}, "sunlight_absorbed_by_an_opaque_piece_percent": 41, "daylight_through_a_10_nm_film_percent": 52, "width_of_hyperbolic_range_eV": 0.0, "absorption_of_a_small_sphere_in_water_um2_per_um3": {"400 to 700 nm": 17, "700 to 1350 nm": 6.8}, "mean_interband_ε2_from_800_to_2500_nm": 22}, "structure": {"cell": {"a": 4.336, "c": 3.136}, "sites": [["Sc", "1a", 0, 0, 0], ["Ru", "2e", 0, 0.5, 0.5], ["Al", "1c", 0.5, 0.5, 0]], "relaxed_in": "r²SCAN", "starting_structure": "a calculated one from the Alexandria database"}, "ground_state": {"method": "r²SCAN", "program": "dft", "energy_above_hull_meV_per_atom": 8, "magnetic_order": "none"}, "notes_on_the_results": {"notes": ["The free electrons' plasma energy is 6.16 eV (6.0 across c and 6.5 along c). The mean ε₁ first rises through zero at 2.11 eV, but with an ε₂ of 7.0 that is too damped to count as a plasmon. The lowest zero that is sharp, or has little loss, is the plasmon at 16.67 eV.", "Up to 8 eV, the mean ε₂ of the transitions between bands has a local peak of 18 at 4.1 eV. It is already over 1 at 0.3 eV, the lowest energy that is looked at, so no onset is given. A clear window, in which it stays under 1 just above the plasmon, is looked for only where the plasmon lies under 5 eV.", "At 633 nm, depending on the polarisation, it reflects 47% across c and 41% along c, a contrast of 7 points by the unrounded values.", "Between 0.5 and 5 eV, a small sphere of it in water absorbs with its most prominent peak at 1.98 eV, where its cross-section for each volume is 27 μm² per μm³ and ε is −1.2 + 6.7i for the polarisation that absorbs most. By 5 eV that cross-section has risen further, to 43. The sphere's plasmon needs ε₁ near −3.5 and a small ε₂.", "From 4.00 eV to 4.84 eV, ε₁ is negative for one polarisation and positive for another. But to count as hyperbolic it has to be larger in size than ε₂ in both, and no such range is 0.05 eV wide. Within that stretch it comes nearest at 4.14 eV, where ε is 3.1 + 18i across c and −3.1 + 18i along c.", "The remaining notes are on the crystal's structure and ground state.", "Learned potentials relaxed some other structures of this formula and put them higher, and DFT didn't calculate them, so one may still be lower."]}, "run_times": {"this_property": ["r²SCAN single point with independent-particle optics (4 atoms, 980 k-points, 490-point k-mesh for the optics, 58 bands, k·p interpolation between the k-points): 27 s on 4 vCPUs (AMD EPYC)."]}}